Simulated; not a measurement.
{"formula": "HfCo2", "space_group": "Fd-3m", "property": "relaxed structure and ground state", "method": {"name": "BEEF-vdW", "program": "VASP 6.6.1", "in_general": "The crystal is relaxed with density functional theory in VASP, a plane-wave PAW code, using BEEF-vdW, a nonlocal van der Waals functional that was trained on molecules, solids and surfaces, with spin. DFT starts from a learned potential's guess (PET-MAD or PET-OMat) where that lies near the starting structure, and from the starting structure too where the guess goes far. A few collinear magnetic orders are tried wherever a moment survives, and the relaxation keeps the starting symmetry unless such an order lowers it. All this is at 0 K, for perfectly ordered crystals, without zero-point energy, spin–orbit coupling or a Hubbard U. VASP gives the energies, forces and stresses, and our own optimiser moves the atoms and the cell, with the stress corrected for the finite cutoff."}, "structure": {"origin_choice": 2, "cell": {"a": 6.923}, "sites": [["Hf", "8a", 0.125, 0.125, 0.125], ["Co", "16d", 0.5, 0.5, 0.5]], "relaxed_in": "BEEF-vdW", "starting_structure": "a measured one from the Crystallography Open Database", "before_relaxation": {"space_group": "Fd-3m", "origin_choice": 2, "cell": {"a": 6.898}, "sites": [["Hf", "8a", 0.125, 0.125, 0.125], ["Co", "16d", 0.5, 0.5, 0.5]]}}, "values": {"volume_Å3_per_atom": 13.82, "density_g_per_cm3": 11.87, "formation_energy_eV_per_atom": -0.328, "band_gap_eV": 0.0, "magnetic_order": "ferromagnetic", "net_spin_moment_μB_per_formula_unit": 1.53, "largest_atomic_spin_moment_μB": 0.97}, "measured": ["Measured at an unlisted temperature: a = 6.898 Å (Buschow et al., Journal of the Less-Common Metals 59, 61, 1978; COD 1524140). The relaxed volume is 1.1% larger."], "notes_on_the_results": {"notes": ["Relaxed HfCo₂: space group Fd-3m, 6 atoms in the primitive cell, 13.82 Å³ per atom, 11.87 g/cm³", "Neighbours: Hf has 12 Co at 2.87 Å and 4 Hf at 3.00 Å. Co has 6 Co at 2.45 Å and 6 Hf at 2.87 Å [icosahedron].", "Formation energy: −0.328 eV per atom, from hcp Hf (space group P6_3/mmc) and ferromagnetic hcp Co (space group P6_3/mmc).", "Magnetism: ferromagnetic, with a net moment of 1.53 μB per formula unit (μ₀M = 0.431 T). The moments within atomic spheres, whose radii are about 0.4 of each atom's shortest bond and so grow with it, are Hf −0.19, Co 0.97 μB.", "This is the lowest state found from seven collinear starts. On the structure relaxed from parallel spins, rougher runs with fewer k-points give the states these energies in meV per Co, by the share of Co–Co pairs that are opposed: 1/4 at 2.45 Å (0.5 μB on Co), −1.2; parallel, 0. With each relaxed and with the full k-points, the best other state lies 23 meV per Co higher.", "Band gap (BEEF-vdW): none, so it is a metal. The density of states at the Fermi level, averaged over about 0.1 eV, is 1.28 per eV per atom. Its spin polarisation is 56%, in favour of the minority spin."]}, "run_times": {"this_calculation": ["VASP, BEEF-vdW single point, 16 runs: from 34 s (6 atoms, 7×7×7 k-mesh, light settings) to 46 min (12 atoms, 256 k-points, spin-polarised) on 16 vCPUs, summing to 2.4 h.", "The learned potential PET-OMat, finite-difference Hessian to precondition DFT's relaxation, 7 runs: from 8 s to 11 s (both of those: 12 atoms) on 4 vCPUs, summing to 68 s.", "VASP, BEEF-vdW relaxation, 9 runs (spin-polarised): from 3.9 min (6 atoms, 6×6×6 k-mesh, 3 steps) to 1.9 h (12 atoms, 108 k-points, 3 steps) on 16 vCPUs, summing to 7.3 h.", "VASP, BEEF-vdW single point with band energies (6 atoms, 8×8×8 k-mesh, bands at 68 k-points, spin-polarised): 3.9 min on 16 vCPUs (AMD EPYC).", "Together these used 156 vCPU-hours."]}}